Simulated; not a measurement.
{"formula": "CsAuO2", "space_group": "Cmcm", "property": "refractive index and optical absorption", "method": {"name": "r²SCAN by independent particles, moved to HSE06's gap, without excitons, local fields, phonons or spin–orbit coupling", "program": "dft", "known_error": "In our tests on 54 crystals with direct gaps over 1.2 eV, it missed the refractive index measured below the gap by 3% on average, while Abbe numbers were about a quarter too high, and absorption near the edge was often only half the measured."}, "notes": ["If p, d or f levels of Au form a band edge, spin–orbit coupling mixes them, which can brighten a weak or forbidden transition, though not one that parity forbids, and can shrink the spread between polarisations.", "If this gap lies between the filled and the empty d levels of Au, excitations within that shell can absorb light far below it.", "The onsets share the error of HSE06's gap. In our one test on a compound with trivalent Cu, Ag or Au, the mixed-valent AgO, HSE06's gap was a few tenths of an eV narrower than the measured one, though it often overstates other metals' gaps between d levels.", "Coordinates of k are in the reciprocal axes of the conventional cell.", "The remaining notes are on the crystal's structure and ground state.", "In our tests on compounds of Rh, Ir, Pd, Pt or Au with oxygen or a halogen, the gap in r²SCAN was typically 30 to 50% narrower than HSE06's, which may itself be too wide."], "caution": "Some of these results are doubtful; see the notes after them.", "structure": {"cell": {"a": 5.172, "b": 12.608, "c": 6.054}, "sites": [["Cs", "4c", 0, 0.1932, 0.25], ["Au", "4c", 0, 0.4978, 0.25], ["O", "8f", 0, 0.3953, 0.5044]], "relaxed_in": "r²SCAN", "starting_structure": "a calculated one from the Materials Project"}, "values": {"refractive_index_at_long_wavelengths": 1.85, "electronic_permittivity": 3.44, "refractive_index_at_589_nm": 1.9, "refractive_index_at_589_nm_by_polarisation": {"along a": 1.65, "along b": 1.94, "along c": 2.09}, "birefringence_at_long_wavelengths": 0.397, "birefringence_at_589_nm": 0.448, "abbe_number": 24, "onset_of_direct_absorption_at_1_per_μm_eV": 4.36, "onset_above_band_gap_eV": 1.04, "onset_of_direct_absorption_at_10_per_μm_eV": 4.6, "direct_absorption_at_589_nm_per_μm": 0, "efficiency_of_an_ideal_solar_cell_0.5_μm_thick_by_direct_absorption_percent": 0.2}, "ground_state": {"method": "r²SCAN", "program": "dft", "energy_above_hull_meV_per_atom": 0, "magnetic_order": "none"}, "notes_on_the_results": {"notes": ["Every transition is moved up by 1.40 eV, which makes the least direct gap 3.65 eV, as in HSE06. The band gap in HSE06 is 3.32 eV, and without phonons nothing is absorbed between the two.", "The transition across r²SCAN's least direct gap, at a point near k = (0.42, 0, 0), is forbidden or nearly so: its Kane energy 2|p|²/m is under 0.01 eV. The first transition at that point whose mean Kane energy is 1 eV or more lies 2.73 eV higher.", "Direct absorption that is under 1 per μm, but can still matter in a thick piece, begins at the least direct gap of 3.65 eV.", "Some polarisation reaches 1 per μm at 3.87 eV, but from 3.90 to 4.34 eV none does, and only at 4.54 eV do they all. By axis, it is first reached at 4.54 eV along a, 4.38 eV along b and 3.87 eV along c. In between, the strongest absorption falls back to 0.32 per μm, at 4.12 eV.", "Up to 11 eV, the mean ε₂, smoothed by 0.1 eV, has peaks of 1.7 at 4.7 eV, 6.9 at 5.7 eV, 4.8 at 7.0 eV and 3.8 at 8.7 eV.", "A weaker band lies below the main absorption, and the onset at 1 per μm may be either's.", "In hindsight, the test on AgO probably shows no error of HSE06's."]}, "run_times": {"this_property": ["HSE06 single point with band energies (8 atoms, 48 k-points, bands at 5 k-points): 25 s on 16 vCPUs (Intel Xeon).", "r²SCAN single point with independent-particle optics (8 atoms, 96 k-points, 48-point k-mesh for the optics, 77 bands, k·p interpolation between the k-points): 49 s on 4 vCPUs (Intel Xeon).", "r²SCAN single point with independent-particle optics (8 atoms, 96 k-points, 1 k-point for the optics, 15 empty bands): 16 s on 4 vCPUs (Intel Xeon).", "Together these used 11 vCPU-minutes."]}}